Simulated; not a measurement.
{"material": "anatase TiO₂, as a (001) film at 0% biaxial strain", "wanted": "its permittivity, soft modes and gap, as a capacitor's dielectric", "series": ["anatase TiO₂, as a (hkl) film at 0% biaxial strain: the film's plane changes", "anatase TiO₂, as a (001) film under biaxial strain: the strain changes"], "method": "Plane-wave PAW DFT in VASP 6.6.1 (a patched build, r10), at 0 K and without spin, in a neutral periodic cell, Ti₈O₁₆. It has a cutoff of 600 eV, mostly the GW potentials, a correction for Pulay stress, and 8 k-points, moved a quarter of a step off Γ. The learned potential PET-MAD searched for distortions from 33 shaken starts, and PBEsol relaxed its lowest minimum. Each functional relaxed the atoms and the lattice itself, and went on downhill wherever a vibration at Γ was unstable, alone or with a strain, whose stiffness was taken from the learned potential. So only distortions with this cell's period were tried. The film is a bulk cell with no surfaces, which can stretch and shear out of its plane. Its strain is counted from the stress-free cell's lattice in the same functional, made tetragonal at its own volume, and is positive in tension. Force constants are by central differences: along all 69 directions in PBEsol, and along the soft and polar ones (13 in r²SCAN+rVV10 and 13 in the LDA) in the others, with PBEsol's between the rest. Optical permittivities and Born charges are by perturbation theory, which VASP doesn't have for meta-GGAs. So each permittivity that is labelled r²SCAN+rVV10 has that functional's structure and forces, but PBEsol's optical part and Born charges on that structure. For fields of 1 MV/cm, the atoms are relaxed at fixed strain under the field's forces on their zero-field Born charges, with the symmetry that the field leaves. Gaps are on a finer mesh through Γ. A hybrid's is for the r²SCAN+rVV10 structure, as PBEsol's gap there plus the hybrid's change from it on a coarse mesh. The dielectric-dependent hybrid is PBE0 with its share of exact exchange set to 1 over PBEsol's mean optical permittivity there.", "definitions": "Permittivities are relative and at fixed strain, for one domain with classical ions at 0 K, and have no part from moving walls, hopping defects or carriers. a, b and c are the conventional axes of the ideal anatase structure, as this cell deforms them. Where it shears them, values along a, b and c are along the three perpendicular directions that lie nearest to them. A mean is a third of the trace. A numerical range is for every force constant being 0.1 eV/Å² stiffer or softer, and a permittivity is given as over a value where a direction that carries a dipole is too flat to resolve. The permittivity between two fields is the change in electric displacement over the change in field, each applied to the relaxed cell. An axis's soft mode is the lowest transverse vibration that gives at least a tenth of the ions' permittivity along it, or else the one that gives most. Where several give about a tenth, a slight change in the forces can change which that is. Even with no strain, a film's plane can split equal vibrations, and so their share. Vibrations within 5 per cm of each other count as one. A negative frequency is an imaginary one. A polar distortion is one that allows a polarisation which the ions on their ideal sites wouldn't, and may be only a dopant's off-centring. Shifts are from the nearest ideal sites, less the anions' mean shift. Their polarisation has no part from the electrons, and includes that of the atoms that move around a dopant or vacancy, which isn't ferroelectricity. Space groups hold within 0.012 Å, and coordinations are Hoppe's effective ones. A cell's framework is the bonds of the cations on Ti's sites, up to 1.3 times each one's mean length. The cell counts as its phase while it keeps most of the ideal framework's bonds, gains few others, and keeps roughly its shape, so it may be tilted, distorted, or rebuilt around a dopant.", "known_errors": ["Against measurements, where the first method is judged by marks that were set beforehand. In these checks alone, a cell with any polar distortion counts as having a 1/ε of 0, since none of the measured crystals is ferroelectric.", "1/ε of rutile, anatase, SnO₂ and GeO₂ at room temperature, in r²SCAN+rVV10, PBEsol and the LDA: 7 values are off by a mean 27%, 31% and 21%, or with signs −23%, −31% and −19% (mark 20%). That misses.", "1/ε of rutile, titanates and BaZrO₃ under 50 K, in r²SCAN+rVV10, PBEsol and the LDA: 6 values are off by a mean 32%, 49% and 31%, or with signs −27%, −49% and −2.7% (mark 20%). That misses.", "1/ε between undoped oxides or their axes, in r²SCAN+rVV10, PBEsol and the LDA: 20 changes are off by 23%, 24% and 26% of their mean size (mark 50%); the sign is right in 20, 20 and 20 of 20 (mark 80%). That passes. Scored again afterwards, with each polar cell's own permittivity: 20 changes are off by 24%, 26% and 26% of their mean size; the sign is right in 20, 19 and 20 of 20.", "Anatase's soft mode under strain, with no measurement on strained rutile, in r²SCAN+rVV10, PBEsol and the LDA: 3 changes are off by 113%, 121% and 62% of their mean size (mark 50%); the sign is right in 3, 3 and 3 of 3 (mark 100%). That misses.", "SrTiO₃'s permittivity between ±1 MV/cm at room temperature, from a fit that is probably extrapolated, and which of two directions in rutile a field lowers more, in r²SCAN+rVV10, PBEsol and the LDA: 1 value is off by 39%, 54% and 17%, or with signs 39%, 54% and 17% (mark 30%); the sign is right in 1, 1 and 1 of 1 (mark 100%). That misses.", "Undoped oxides' soft modes at room temperature, in r²SCAN+rVV10, PBEsol and the LDA: 11 values are off by a mean 17%, 27% and 15%, or with signs −14%, −27% and −9% (mark 15%). That misses.", "Lattice constants from rutile to RuO₂, IrO₂ and SnO₂, in r²SCAN+rVV10, PBEsol and the LDA: 6 changes are off by 10%, 17% and 16% of their mean size (mark 20%); the sign is right in 6, 6 and 6 of 6 (mark 100%). That passes.", "Undoped oxides' lattice constants at room temperature, in r²SCAN+rVV10, PBEsol and the LDA: 12 values are off by a mean 0.2%, 0.3% and 1.2%, or with signs −0.2%, −0.3% and −1.2% (mark 0.5%). That passes.", "Undoped oxides' optical permittivity, which for the first method is PBEsol's on its structure, in r²SCAN+rVV10, PBEsol and the LDA: 7 values are off by a mean 15%, 16% and 15%, or with signs 15%, 16% and 15% (mark 10%). That misses.", "Undoped oxides' gaps, mostly optical ones, in HSE06, the dielectric-dependent hybrid, r²SCAN+rVV10, PBEsol and the LDA: 18 values are off by a mean 8%, 6%, 29%, 42% and 40%, or with signs −2.6%, 3.0%, −29%, −42% and −40% (mark 10%); 11 changes are off by 38%, 20%, 38%, 48% and 43% of their mean size (mark 50%); the sign is right in 10, 11, 10, 9 and 10 of 11 (mark 80%). That passes.", "A ferroelectric cell's permittivity is that of one frozen domain. So a dopant or strain that makes it more polar can lower it here, and yet raise it at room temperature, by bringing the Curie point nearer. No such permittivity has a check against measurements.", "A finer k-mesh moved a soft mode's force constant by up to 0.1 eV/Å² in rutile, anatase and SrTiO₃, which is about 3% of a permittivity of 100, and 30% of one of 1,000. Equivalent axes can differ by as much. Four cases were repeated whole on finer meshes, which moved their gaps by under 1%.", "In the first 63 repeats in Quantum ESPRESSO, with other potentials, PBEsol's 1/ε differed by a median 3%. Soft crystals differed more: KTaO₃'s permittivity was about 330 here and 2,500 there, and BaO's 109 and 75.", "The learned potential slightly favours polar forms. Of the first 135 cells that were searched again from another seed, two ended lower, by 1 and 4 meV per formula unit. "], "static_permittivity_normal_to_the_film": {"r²SCAN+rVV10": 27.8, "PBEsol": 29.6, "LDA": 27.4}, "static_permittivity_along_a_b_c": {"r²SCAN+rVV10": [57.7, 57.7, 27.8], "PBEsol": [63.1, 63.1, 29.6], "LDA": [53.3, 53.3, 27.4]}, "mean_static_permittivity": {"r²SCAN+rVV10": 47.7, "PBEsol": 51.9, "LDA": 44.6}, "optical_permittivity_along_a_b_c": {"PBEsol on the r²SCAN+rVV10 structure": [6.88, 6.88, 6.29], "PBEsol": [6.86, 6.86, 6.28], "LDA": [6.9, 6.9, 6.28]}, "normal to the film": {"static_permittivity's_numerical_range": {"r²SCAN+rVV10": [27.6, 27.9], "PBEsol": [29.4, 29.8], "LDA": [27.3, 27.6]}, "permittivity_between_fields_of_±1_MV_per_cm": {"r²SCAN+rVV10": 27.8, "PBEsol": 29.6, "LDA": 27.4}, "polarisation_gained_in_each_field_uC_per_cm2": {"r²SCAN+rVV10": [2.37, 2.37], "PBEsol": [2.53, 2.53], "LDA": [2.34, 2.34]}, "energy_stored_in_each_field_J_per_cm3": {"r²SCAN+rVV10": [1.19, 1.19], "PBEsol": [1.26, 1.26], "LDA": [1.17, 1.17]}}, "soft_mode_along_a_b_c_per_cm": {"r²SCAN+rVV10": [239, 239, 340], "PBEsol": [226, 226, 326], "LDA": [240, 240, 347]}, "its_share_of_the_ions'_permittivity": {"r²SCAN+rVV10": [0.82, 0.82, 1.0], "PBEsol": [0.82, 0.82, 1.0], "LDA": [0.76, 0.76, 1.0]}, "the_cell's_lowest_and_highest_optical_vibration_per_cm": {"PBEsol": [70, 807]}, "gap_eV": {"r²SCAN+rVV10": 2.55, "PBEsol": 2.14, "LDA": 2.11, "HSE06": 3.69, "dielectric-dependent hybrid": 3.5}, "dielectric-dependent_hybrid's_share_of_exact_exchange": 0.15, "space_group": {"r²SCAN+rVV10": "I4_1/amd", "PBEsol": "I4_1/amd", "LDA": "I4_1/amd"}, "a_b_c_A": {"r²SCAN+rVV10": [3.775, 3.775, 9.528], "PBEsol": [3.77, 3.77, 9.553], "LDA": [3.742, 3.742, 9.461]}, "angles_deg": {"r²SCAN+rVV10": [90.0, 90.0, 90.0], "PBEsol": [90.0, 90.0, 90.0], "LDA": [90.0, 90.0, 90.0]}, "volume_per_formula_unit_A3": {"r²SCAN+rVV10": 33.94, "PBEsol": 33.94, "LDA": 33.13}, "mean_polar_shift_of_Ti_along_a_b_c_A": {"r²SCAN+rVV10": [0.0, 0.0, 0.0], "PBEsol": [0.0, 0.0, 0.0], "LDA": [0.0, 0.0, 0.0]}, "as_a_film": {"normal_along_a_b_c": [0.0, 0.0, 1.0], "mean_stress_in_the_plane_GPa": {"r²SCAN+rVV10": 0.0, "PBEsol": 0.0, "LDA": 0.0}, "energy_over_the_stress-free_cell_meV_per_formula_unit": {"r²SCAN+rVV10": 0.0, "PBEsol": 0.0, "LDA": 0.0}}, "what_explains_them_in_r²SCAN+rVV10": {"by_element": {"Ti": {"mean_bond_A": 1.945, "shortest_bond_A": 1.929, "coordination": 6.0, "largest_shift_A": 0.0, "mean_PBEsol_born_charge_along_a_b_c_e": [6.56, 6.56, 5.73]}, "O": {"largest_shift_A": 0.0, "mean_PBEsol_born_charge_along_a_b_c_e": [-3.28, -3.28, -2.87]}}, "framework's_bonds": {"ideal": 48, "lost": 0, "new": 0}, "valence_edge": {"over_the_mean_potential_at_the_oxygen_cores_eV": 122.28, "elements'_shares": {"O": 0.97}}, "conduction_edge": {"over_the_mean_potential_at_the_oxygen_cores_eV": 124.83, "elements'_shares": {"Ti": 0.98}}}, "changes": {"from": "anatase TiO₂, stress-free", "1000 over the mean static permittivity": {"r²SCAN+rVV10": -0.1, "PBEsol": -0.1, "LDA": 0.0, "methods_agree_on_the_sign": "too close to tell"}, "the gap, in eV": {"r²SCAN+rVV10": 0.0, "PBEsol": 0.0, "LDA": 0.0, "HSE06": 0.0, "dielectric-dependent hybrid": 0.0, "methods_agree_on_the_sign": "too close to tell"}}, "r²SCAN+rVV10_structure": {"cell_A": [[3.775, 3.775, 0.0], [3.775, -3.775, 0.0], [0.0, 0.0, -9.528]], "fractional_positions": {"Ti": "0.0000 0.5000 0.5000; 0.5000 0.0000 0.5000; 0.2500 0.2500 0.2500; 0.0000 0.0000 0.0000; 0.2500 0.7500 0.7500; 0.7500 0.2500 0.7500; 0.7500 0.7500 0.2500; 0.5000 0.5000 0.0000", "O": "0.0000 0.5000 0.2920; 0.0000 0.5000 0.7080; 0.0000 0.0000 0.7920; 0.5000 0.0000 0.2920; 0.2500 0.2500 0.0420; 0.2500 0.2500 0.4580; 0.5000 0.0000 0.7080; 0.0000 0.0000 0.2080; 0.2500 0.7500 0.5420; 0.2500 0.7500 0.9580; 0.5000 0.5000 0.7920; 0.7500 0.2500 0.5420; 0.7500 0.7500 0.0420; 0.7500 0.7500 0.4580; 0.7500 0.2500 0.9580; 0.5000 0.5000 0.2080"}}, "run_times": ["a search with the learned potential PET-MAD, 2 runs (24 atoms): 55 to 60 s each on 16 vCPUs (AMD EPYC).", "PBEsol relaxation in VASP, 4 runs (24 atoms): 156 to 194 s each on 16 vCPUs (AMD EPYC, Intel Xeon).", "PBEsol forces on displaced atoms in VASP, 2 runs (24 atoms): 538 to 558 s each on 16 vCPUs (AMD EPYC).", "r²SCAN+rVV10 relaxation in VASP, 2 runs (24 atoms): 446 to 640 s each on 16 vCPUs (AMD EPYC, Intel Xeon).", "PBEsol permittivity and Born charges by perturbation theory in VASP, 3 runs (24 atoms): 609 to 895 s each on 16 vCPUs (AMD EPYC, Intel Xeon).", "r²SCAN+rVV10 forces on displaced atoms in VASP, 2 runs (24 atoms): 898 to 1,442 s each on 16 vCPUs (AMD EPYC).", "r²SCAN+rVV10 relaxation under constant forces in VASP (24 atoms): 363 s on 16 vCPUs (AMD EPYC).", "r²SCAN+rVV10 levels on a fine mesh in VASP (24 atoms): 500 s on 16 vCPUs (AMD EPYC).", "PBEsol relaxation under constant forces in VASP (24 atoms): 114 s on 16 vCPUs (AMD EPYC).", "PBEsol levels on a fine mesh in VASP, 3 runs (24 atoms): 245 to 343 s each on 16 vCPUs (AMD EPYC).", "LDA relaxation in VASP, 2 runs (24 atoms): 146 to 190 s each on 16 vCPUs (AMD EPYC, Intel Xeon).", "LDA forces on displaced atoms in VASP, 2 runs (24 atoms): 262 to 302 s each on 16 vCPUs (AMD EPYC).", "LDA permittivity and Born charges by perturbation theory in VASP (24 atoms): 899 s on 16 vCPUs (Intel Xeon).", "LDA relaxation under constant forces in VASP (24 atoms): 112 s on 16 vCPUs (AMD EPYC).", "LDA levels on a fine mesh in VASP (24 atoms): 236 s on 16 vCPUs (AMD EPYC).", "HSE06 single point in VASP, 2 runs (24 atoms): 485 to 499 s each on 32 vCPUs (AMD EPYC, Intel Xeon).", "dielectric-dependent hybrid single point in VASP (24 atoms): 535 s on 32 vCPUs (AMD EPYC)."]}